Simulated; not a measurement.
{"formula": "TiP", "space_group": "P6_3/mmc", "property": "surface energy and work function", "of": {"face": "(1 0 -1 1)", "termination": "half a plane of P, with P at 0.24 Å and Ti at 0.83 Å beneath it as cut"}, "method": {"name": "r²SCAN on a slab", "program": "dft", "known_error": "In our r²SCAN tests, work functions were 0.2 eV too low on average and up to 0.7 (37 faces of 16 crystals), and five elements' mean surface energies within 21% of measurement; compounds' are untested."}, "notes": ["The surface stress is rough: in our test on one face of a metal, it went from 0.8 to 1.9 N/m with the mesh and the thickness.", "The cut leaves half of one plane on each side, and a face that ends in a whole plane can have very different values.", "The cut breaks 26.1 Ti–Ti (3.39 to 3.50 Å) and 21.3 Ti–P (2.44 to 2.55 Å) bonds per nm², for the two new faces together.", "The slab is bare and stoichiometric. A learned potential (PET-OMat) chose its cut and starting positions, from which r²SCAN relaxed it. A reconstruction may have been missed, and no other thickness was tried."], "caution": "The crystal's structure or ground state is in some doubt; see the notes after the results.", "values": {"surface_energy_J_per_m2": 1.65, "work_function_eV": 4.66, "tensile_surface_stress_averaged_over_directions_N_per_m": 0.6, "outer_atoms_move_out_from_slab_middle_A": {"P": 0.05}}, "structure": {"cell": {"a": 3.498, "c": 11.677}, "sites": [["Ti", "4f", "1/3", "2/3", 0.6165], ["P", "2a", 0, 0, 0], ["P", "2c", "1/3", "2/3", 0.25]], "relaxed_in": "r²SCAN", "starting_structure": "a calculated one from the Materials Project", "slab": {"atoms": 64, "thickness_A": 11.7, "surface_cell": {"a": 7.0, "b": 12.19, "gamma": 81.8}}}, "ground_state": {"method": "r²SCAN", "program": "dft", "energy_above_hull_meV_per_atom": 0, "magnetic_order": "none"}, "notes_on_the_results": {"notes": ["Another cut of this face gives 1.61 J/m², as the mean of its two sides.", "The remaining notes are on the crystal's structure and ground state.", "Learned potentials relaxed some other structures of this formula and put them higher, and DFT didn't calculate them, so one may still be lower."]}, "run_times": {"this_property": ["The learned potential PET-OMat, first guess at the structure, which DFT may not use (8 atoms): 16 s on 4 vCPUs (Intel Xeon).", "The learned potential PET-OMat, screening and relaxations of candidate slabs, 3 runs (at most 112 atoms): from 20 s (1 face) to 2.2 min (13 faces) on 16 vCPUs (AMD EPYC), summing to 3.5 min.", "r²SCAN relaxation in a fixed cell, 2 runs (32 atoms, cell with vacuum): 55 s (44 k-points, 5 steps) and 9.7 min (33 k-points, 6 steps) on 4 vCPUs.", "r²SCAN relaxation in a fixed cell, 2 runs (cell with vacuum): 26 s (16 atoms, 66 k-points, 5 steps) and 69 s (64 atoms, 18 k-points, 4 steps) on 16 vCPUs (AMD EPYC).", "r²SCAN single point, 4 runs: from 36 s (8 atoms, 1,760 k-points) to 3.7 min (32 atoms, 80 k-points, cell with vacuum) on 4 vCPUs, summing to 6.7 min.", "r²SCAN single point, 4 runs: from 25 s (16 atoms, 144 k-points, cell with vacuum) to 83 s (64 atoms, 40 k-points, cell with vacuum) on 16 vCPUs (AMD EPYC), summing to 2.8 min.", "Together these used 3.3 vCPU-hours.", "These runs were for 4 cuts of its faces together."]}}